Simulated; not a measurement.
{"formula": "P", "space_group": "P-1", "property": "doping limits", "method": {"name": "r²SCAN+rVV10 supercells of the charged native defects, at one k-point, corrected for their size, and set against HSE06's band edges", "program": "VASP 6.6.1, with our DFT code for the band edges and the permittivity, and pydefect 0.10.1 for the correction", "known_error": "Where two crystals' limits differed by 0.75 eV or more, the one with the lower value had reached the higher measured carrier density in 26 of 26 p-type pairs, mostly against three oxides, and 36 of 47 n-type ones, and in wide gaps the limits can be too hopeful by 0.7 eV or more."}, "notes": ["A limit is the Fermi level at which the first of these native defects costs nothing, and says nothing of whether a dopant dissolves or is shallow.", "The remaining notes are on the crystal's structure and ground state.", "The gap in r²SCAN+rVV10 is typically 20 to 30% too narrow, by our tests."], "structure": {"cell": {"a": 7.134, "b": 11.684, "c": 12.376, "alpha": 105.01, "beta": 107.13, "gamma": 96.34}, "sites": [["P", "2i", 0.0042, 0.4296, 0.3366], ["P", "2i", 0.0362, 0.9495, 0.4209], ["P", "2i", 0.0379, 0.1029, 0.3457], ["P", "2i", 0.0369, 0.4732, 0.7955], ["P", "2i", 0.0467, 0.9887, 0.8463], ["P", "2i", 0.0822, 0.4172, 0.0656], ["P", "2i", 0.1193, 0.8342, 0.9082], ["P", "2i", 0.181, 0.2699, 0.1344], ["P", "2i", 0.2305, 0.6585, 0.3328], ["P", "2i", 0.2344, 0.8273, 0.6478], ["P", "2i", 0.2422, 0.7243, 0.7733], ["P", "2i", 0.2506, 0.1858, 0.6565], ["P", "2i", 0.2574, 0.7756, 0.2233], ["P", "2i", 0.2898, 0.3689, 0.3291], ["P", "2i", 0.2981, 0.2406, 0.8481], ["P", "2i", 0.3635, 0.0808, 0.9054], ["P", "2i", 0.3842, 0.6705, 0.089], ["P", "2i", 0.4038, 0.499, 0.129], ["P", "2i", 0.4627, 0.5449, 0.3249], ["P", "2i", 0.4889, 0.9737, 0.7723], ["P", "2i", 0.489, 0.0825, 0.65]], "relaxed_in": "r²SCAN+rVV10", "starting_structure": "a calculated one from the Materials Project"}, "values": {"host_band_gap_eV": 2.34, "p_type_limit_above_valence_band_eV": -0.18, "n_type_limit_below_conduction_band_eV": -0.01, "growth_for_these_limits": "that of the element itself"}, "ground_state": {"method": "r²SCAN+rVV10", "program": "our DFT code", "energy_above_hull_meV_per_atom": 0, "magnetic_order": "none"}, "notes_on_the_results": {"notes": ["The limits are from vacancies of P; interstitial P. Of the sites of P, only three were calculated. Net charges are in brackets, with any spin. The elements' usual charges are no guide here, so each is taken with its electrons paired at growing charges of both signs, up to one that is too great for it, and beyond 4 only as far as its ions' full charges lead. Unpaired electrons are tried where one of those states has a level for them. A listed state needn't be the defect's stable one anywhere in the gap, and at a high charge may include carriers that the host traps beside it. A defect that rebuilds its bonds in a way that wasn't calculated may cost less, which would make a limit too hopeful. The supercell has 84 atoms, and its images lie 12.4 Å apart. There, at one mean-value k-point, away from Γ, VASP relaxed 49 defect structures with PBEsol, and then, with r²SCAN+rVV10, each defect's best at each charge that it held. A relaxation stops, often at its first step in the second functional, once it is predicted to gain under 4 meV more in the first or 8 meV in the second, and that gain is counted. One that runs out of steps may have up to 50 meV left. The size correction (after Kumagai and Oba) uses a static permittivity of 6.2 to 10.4 by axis.", "Aligned by the mean electrostatic potential, HSE06's valence-band top lies 0.29 eV below r²SCAN+rVV10's, and its conduction-band bottom 0.22 eV above r²SCAN+rVV10's, whose gap is 1.84 eV with the supercell's settings.", "p-type limit: −0.18 eV, counted from the valence-band top into the gap, and so inside the band. Only with the Fermi level there would interstitial P (+) cost nothing. By HSE06's edges that is too near the edge to tell whether p-type doping is hindered. This is with a chemical potential, counted from the element at 0 K, of 0.00 eV for P.", "In that growth, with the Fermi level at the valence-band top, the formation energies, in the order in which the donors would pin it, are 0.18 eV for interstitial P (+), 0.55 eV for interstitial P (2+, spin 1/2), 1.29 eV for interstitial P (3+) and 0.88 eV for the P vacancy (+). Where a defect costs more at a greater charge, by these energies it never takes that charge with the Fermi level in the gap. For the P vacancy (3+) there is only a rough estimate from PBEsol, by which it would pin the Fermi level later. Interstitial P (+) has 2 P at 2.17 Å.", "n-type limit: −0.01 eV, counted from the conduction-band bottom into the gap, and so inside the band. Only with the Fermi level there would the P vacancy (−) cost nothing. By HSE06's edges that is too near the edge to tell whether n-type doping is hindered. This is in the same growth.", "In that growth, with the Fermi level at the conduction-band bottom, the formation energies, in the order in which the acceptors would pin it, are 0.01 eV for the P vacancy (−), 0.06 eV for interstitial P (−), 1.59 eV for the P vacancy (3−), 1.15 eV for the P vacancy (2−, spin 1/2), 1.77 eV for interstitial P (3−) and 1.64 eV for interstitial P (2−, spin 1/2). Where a defect costs more at a greater charge, by these energies it never takes that charge with the Fermi level in the gap. Around the P vacancy (−), one P atom nearby moves 1.7 Å, to lie between two empty sites, and then has 3 P at 2.25 Å.", "A hole or an electron in a wide orbital that is made of a band's own states is taken to move with that band's edge from r²SCAN to HSE06. The formation energies above include that change, which is 0.29 eV for interstitial P (2+, spin 1/2) and 0.22 eV for interstitial P (2−, spin 1/2)."]}, "run_times": {"this_property": ["Our DFT code, r²SCAN single point, 2 runs (42 atoms): 10 s (12 k-points) and 19 s (48 k-points) on 16 vCPUs (AMD EPYC).", "Our DFT code, r²SCAN single point with band energies, 4 runs (42 atoms, 12 k-points): from 16 s (bands at 15 k-points) to 51 s (bands at 74 k-points) on 16 vCPUs (AMD EPYC), summing to 2.4 min.", "Our DFT code, HSE06 single point with band energies (42 atoms, 6 k-points, bands at 8 k-points): 7.3 min on 32 vCPUs (AMD EPYC).", "Our DFT code, r²SCAN single point with band energies (42 atoms, 24 k-points, bands at 4 k-points): 14 s on 16 vCPUs (AMD EPYC).", "Our DFT code, r²SCAN DFPT Γ-point phonons, permittivity and Born charges with their ground state (42 atoms, 24 k-points, further k-points of its own for the field's response): 6.0 min on 16 vCPUs (AMD EPYC).", "pydefect, finite-size charge corrections, 59 runs: 2 to 4 s each on 4 vCPUs, summing to 2.9 min.", "Its runs, timed or not, include those on the perfect crystal, and any on an element, but not those behind its hull of competing phases."]}}